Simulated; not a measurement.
{"formula": "Ag2CdSiTe2Se2", "space_group": "C2", "property": "second-order optical susceptibility", "method": {"name": "r²SCAN perturbation theory to third order, for the electrons at low frequency with the ions held, on the structure from r²SCAN+rVV10", "program": "The DFT code, with our own scripts for the figures over directions", "known_error": "In our tests on CdTe, ZnGeP₂, GaAs and ZnO, whose gaps in r²SCAN are under 1.5 eV, the largest entries were 1.2, 1.2, 1.35 and 3.2 times those measured with infrared light (ZnO's by Zu et al., arXiv:2304.14532), and a smaller entry was far rougher."}, "notes": ["The response has local fields but no excitons, and keeps r²SCAN's own gap, which is about 0.9 eV on its k-mesh, though a mesh can miss the band edges.", "d is half of χ⁽²⁾, in Voigt's notation with x along a, y along b and z normal to both. Symmetry, and Kleinman's at low frequency, gives the entries that aren't listed, and all change sign in the inverted crystal.", "A powder's d is Kurtz and Perry's root mean square over orientations, which ignores phase matching. The largest d is a size, without its sign.", "The values leave out spin–orbit coupling.", "The remaining notes are on the crystal's structure and ground state.", "r²SCAN+rVV10 puts Cu's and Ag's filled d levels too high, so such a compound's gap is typically 0.6 to 1.1 eV too narrow, and can close.", "With spin–orbit coupling a gap in r²SCAN+rVV10 is usually too narrow, so it needn't be nearer the real one than the gap without."], "values": {"powder_d_pm_per_V": 72.4, "largest_d_with_pump_and_harmonic_polarised_alike_pm_per_V": 128, "light_polarised_for_that_d": "at θ = 46° from z and φ = 62° from x", "d_pm_per_V": {"d23": -79.2, "d22": -52.8, "d14": -45.5, "d16": -6.27}, "refractive_indices_for_light_polarised": {"at θ = 53° from z and φ = 180° from x": 2.813, "along b": 2.864, "at θ = 37° from z and φ = 0° from x": 2.934}, "miller_ratio_pm_per_V": 0.191}, "structure": {"cell": {"a": 13.541, "b": 6.044, "c": 6.004, "beta": 114.75}, "sites": [["Ag", "4c", 0.2487, 0, 0.2842], ["Cd", "2a", 0, 0.533, 0], ["Si", "2b", 0, 0.051, 0.5], ["Te", "4c", 0.1277, 0.8039, 0.8387], ["Se", "4c", 0.1102, 0.253, 0.3738]], "relaxed_in": "r²SCAN+rVV10", "starting_structure": "a calculated one from the Open Quantum Materials Database"}, "ground_state": {"method": "r²SCAN+rVV10", "program": "dft", "energy_above_hull_meV_per_atom": 60, "magnetic_order": "none"}, "notes_on_the_results": {"notes": ["Miller's ratio is the powder's d over the cube of the mean linear susceptibility. The run bounds its own numerical error at 0.05 pm/V in an entry of d."]}, "run_times": {"this_property": ["r²SCAN DFPT Raman tensors and χ⁽²⁾ with their ground state (8 atoms, 4×4×4 k-mesh, 9×9×9 k-mesh for the density and further k-points of its own for the field's response): 24 min on 16 vCPUs (AMD EPYC)."]}}